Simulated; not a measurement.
{"film": "amorphous In–Ga oxide (In:Ga = 2:1)", "defect": "an added O₂ molecule", "series": "O₂ molecules in amorphous In–Ga oxide (In:Ga = 2:1), from site to site", "method": "Plane-wave PAW DFT in our DFT code, at the one k-point (¼, ¼, ¼) and at the film's own fixed lattice. r²SCAN found the structures, with the middle of a smooth cutoff at 330 eV in the searches and then at 540 eV. HSE06, DD-PBE0 and HISS are single points at those structures, at 510 eV. DD-PBE0 has 1/ε∞ = 0.259 of exact exchange, by the film's calculated ε∞, and HISS is a double range-separated hybrid. An even number of electrons was relaxed without spin, and then tested for a lower magnetic state in r²SCAN, but not in the hybrids. \"HSE06, relaxed\" is no single point, but has each structure converged again in HSE06. At each charge DFT relaxed starting structures about the site. Where a first round of those gave a form of the wanted sort, with an even number of electrons, a learned potential proposed more. The lowest form of that sort was taken, which needn't be the lowest in the cell. Where hops were searched, it then settled, step by step, into any lower minimum that it reaches with its charge kept, either over less than 0.2 eV or, if that minimum is no hop away, by a way no higher than its lowest hop. The film wasn't annealed about it. The two added O stay bonded: as a molecule at 0, a superoxide at −1 and a peroxide at −2. Unlike other even forms, the molecule was relaxed with spin, as a triplet, and has to keep at least 1.4 of its spin of 2 on its own atoms. Two separate added O may lie lower, and so may the charge −4, as two oxide ions. The first starts lay within about 3.5 Å of the chosen O, and were followed wherever they relaxed to. No dispersion correction was added, which would lower a molecule's energy in the film. Its turning and rattling are treated as harmonic vibrations, which is crude in a wide void. A formation energy has the Fermi level at the same method's conduction edge, counts O from ½O₂ at rest, and has Kumagai and Oba's correction for a charge's images. A level (q/q′) is the Fermi level at which those charges' lowest forms tie. Unless they say otherwise, levels are counted from the same method's conduction edge in the perfect cell, with its atoms at rest, so a positive one is in the band. The valence edge is that cell's highest filled level, and a level under it means that the holes would rather be in the band. Two charges' forms may lie at different places, and what is calculated from both then includes the energy of that move. The edges are from a 2×2×2 mesh through Γ. Electrons that spread over more than a quarter of the atoms are the band's, and give no value. Atoms' charges and spins, lengths and harmonic wavenumbers are r²SCAN's, the last with all but the defect's own atoms held. A free energy adds the ideal gases, those atoms' modes and an O₂'s spin states, less the chosen O's three modes for each O of the film that those atoms include or replace, and no other change in the film's vibrations or edges. To see whether the glass itself had relaxed, each of r²SCAN's forms was undone and relaxed, which can miss a gain. A form one hop away wasn't, and may include one. It's the end of a hop that was recorded, and others may end lower. In, Ga and Zn count as bonded to O, F or N within 2.65, 2.35 and 2.5 Å, and to Cl within 0.35 more. Two anions are bonded within 2.1 Å, or 2.3 with Cl. A metal's count of O leaves out an added O₂. Its bond to O is broken or made if it passes that length by 0.15 Å on both sides. Coordinates are in Å from the middle of the defect's anions, or from the O that has most of a lone hole, as are a form's distances to the chosen site and to other forms. The film's change leaves out any atom that is added or taken out, with its bonds.", "film's_making": "The film is modelled by 8 cubic, periodic and stoichiometric cells of 180 atoms, with no surface and no hydrogen of their own. A learned potential cooled each from a melt, at 10 K/ps from 1,900 to 700 K, at no pressure. r²SCAN relaxed the cells to zero pressure, though a cube keeps a shear stress of about 1 GPa, and aged them: it put a vacancy (neutral, and +2) or a proton at each O, or a hydride beside each metal atom, relaxed, undid that and relaxed again, and kept any form that was over 0.04 eV lower with no O–O or metal–metal bond. A wider search can still find lower ones. A sputtered or ALD film isn't made so, and its structure may differ.", "known_errors": "At 30 sites of ten such defects in three compositions, r²SCAN's search was repeated with up to twice the starts and other random shakes. Of their 55 forms, 51 kept their energy within 0.05 eV. The other four differed by 0.3 to 0.5 eV (20 to 35% of r²SCAN's mean gap), two each way, so a search can miss a lower form. In cells four times as large, relaxed again in r²SCAN at the lower cutoff and with no new search, 55 formation energies moved by 0.13 eV, and 39 levels by 0.12 (root mean squares; both about 9% of that gap). Those of charged added O, of two holes and of two trapped electrons moved by up to 0.5. At the same structures, 16 r²SCAN levels differed in VASP by 0.04 eV, and 47 formation energies by 0.08 (root mean squares; 3 and 6% of that gap). From each method's conduction edge, 27 two-electron levels of added O, and of N, F or Cl in an O's place, lay on average 0.60 eV higher in r²SCAN than in the RPA with G₀W₀'s edge, and 0.42 higher in HSE06 (20 and 14% of G₀W₀'s gap). DD-PBE0's and HISS's differed from the RPA's by 2 and 4% of it (root mean squares).", "lab_check": "No energy or level of this defect in an amorphous film was compared with a measurement, so those and their trends with composition are unchecked. We found no sound measured energy of a peroxide of In, Ga or Zn. In crystals, the enthalpies of making Li₂O₂, SrO₂ and BaO₂ from their metals' oxides and O₂ were compared with measured ones, at 298 K and with r²SCAN's harmonic modes. HSE06's were too high by 0.29 eV for each added O (a root mean square; 49% of their size), which misses our bar of 0.2 eV, DD-PBE0's by 49%, HISS's by 41% and r²SCAN's by 27%. HSE06's changes between metals were off by 17% of the measured changes, within our bar of 50%. HSE06's gap of amorphous InGaZnO₄ is 21% under measured ones, and DD-PBE0's and HISS's are 8 to 9% over.", "cell": {"atoms": "In48 Ga24 O108", "side_Å": 13.15, "film's_density_g/cm³": 6.44}, "site": "cell 2, site 76, an O that was chosen beside its cell's widest void", "cell's_gap_eV": {"r²SCAN": 1.54, "HSE06": 2.53, "DD-PBE0": 3.31, "HISS": 3.49, "HSE06, relaxed": 2.58}, "calculated_static_permittivity_in_the_correction": 14.8, "charges": [{"charge": "0", "starting_structures": "37, of which 5 shared their charge with a band, or had another spin on the molecule", "it_is": "a triplet O₂ molecule", "bonds": ["O–O at 1.215 Å"], "its_anions": [{"atom": "O", "its_metals_(and_how_many_O_each_has)": "In at 2.62 Å (4 O)", "Bader_charge_e": -0.16, "spin": 0.79}, {"atom": "O", "its_metals_(and_how_many_O_each_has)": "none", "Bader_charge_e": 0.01, "spin": 0.97}], "from_the_chosen_site_Å": 2.39, "film's_change": {"furthest_move": "O by 1.59 Å", "move_over_0.5_Å": "4 O and 2 In", "bonds_broken": "5 In–O and 1 Ga–O", "bonds_made": "6 In–O"}, "its_own_atoms'_wavenumbers_cm⁻¹": [1486, 259, 214, 175, 127, 109], "formation_energy_eV": {"r²SCAN": 1.11, "HSE06": 1.45, "DD-PBE0": 1.42, "HISS": 1.18, "HSE06, relaxed": 1.44}, "to_add_for_a_free_energy_eV": {"against": "0.2 bar of O₂", "100 °C": 0.65}}, {"charge": "−1", "starting_structures": "14, of which 1 shared their charge with a band, or had another spin on the molecule", "it_is": "a superoxide ion", "bonds": ["O–O at 1.315 Å"], "its_anions": [{"atom": "O", "its_metals_(and_how_many_O_each_has)": "Ga at 2.14 Å (4 O), In at 2.48 Å (4 O)", "Bader_charge_e": -0.41, "spin": 0.44}, {"atom": "O", "its_metals_(and_how_many_O_each_has)": "In at 2.31 Å (6 O), In at 2.38 Å (5 O)", "Bader_charge_e": -0.38, "spin": 0.45}], "from_the_chosen_site_Å": 2.8, "film's_change": {"furthest_move": "O by 1.61 Å", "move_over_0.5_Å": "3 O and 2 In", "bonds_broken": "5 In–O and 1 Ga–O", "bonds_made": "6 In–O"}, "its_own_atoms'_wavenumbers_cm⁻¹": [1194, 473, 316, 223, 200, 171], "highest_filled_Kohn–Sham_level,_where_it's_over_the_valence_edge_and_lies_at_the_defect,_from_the_conduction_edge_eV": {"r²SCAN": -0.79, "HSE06": -1.92, "DD-PBE0": -2.72, "HISS": -2.99, "HSE06, relaxed": -1.75}, "formation_energy_eV": {"r²SCAN": 0.72, "HSE06": 0.91, "DD-PBE0": 0.54, "HISS": 0.15, "HSE06, relaxed": 0.89}, "of_which_the_images'_correction_in_r²SCAN_eV": 0.06, "to_add_for_a_free_energy_eV": {"against": "0.2 bar of O₂", "100 °C": 0.72}}, {"charge": "−2", "starting_structures": "40", "it_is": "a peroxide ion", "bonds": ["O–O at 1.466 Å"], "its_anions": [{"atom": "O", "its_metals_(and_how_many_O_each_has)": "Ga at 2.00 Å (4 O), In at 2.14 Å (3 O)", "Bader_charge_e": -0.7}, {"atom": "O", "its_metals_(and_how_many_O_each_has)": "Ga at 2.11 Å (4 O), In at 2.19 Å (6 O)", "Bader_charge_e": -0.71}], "from_the_chosen_site_Å": 3.09, "film's_change": {"furthest_move": "O by 1.69 Å", "move_over_0.5_Å": "4 O and 2 In", "bonds_broken": "5 In–O and 1 Ga–O", "bonds_made": "5 In–O"}, "atoms_within_3.5_Å_xyz": "O 0.21 -0.47 0.52; O -0.21 0.47 -0.52; Ga -1.33 0.00 1.71; Ga -0.05 2.48 0.10; O -0.68 1.78 1.70; O -2.44 -0.84 0.47; In 2.10 -0.77 1.47; In 0.71 1.11 -2.40; In -2.09 -1.13 -1.58; O 2.27 -0.19 -1.77; O 1.69 2.53 -0.72; O -0.94 2.62 -1.54; O -0.58 -1.19 2.96; O -1.09 0.08 -3.16; O 1.94 -2.69 0.78", "its_own_atoms'_wavenumbers_cm⁻¹": [901, 511, 414, 314, 312, 264], "highest_filled_Kohn–Sham_level,_where_it's_over_the_valence_edge_and_lies_at_the_defect,_from_the_conduction_edge_eV": {"r²SCAN": -0.7, "HSE06": -1.77, "DD-PBE0": -2.55, "HISS": -2.77, "HSE06, relaxed": -1.67}, "formation_energy_eV": {"r²SCAN": 0.66, "HSE06": 0.69, "DD-PBE0": -0.01, "HISS": -0.47, "HSE06, relaxed": 0.65}, "of_which_the_images'_correction_in_r²SCAN_eV": 0.3, "to_add_for_a_free_energy_eV": {"against": "0.2 bar of O₂"}}], "between_the_charges'_forms_in_r²SCAN_Å": {"0 and −1": 0.4, "0 and −2": 0.7, "−1 and −2": 0.4}, "levels_from_the_conduction_edge_eV": {"(0/−2)": {"r²SCAN": -0.22, "HSE06": -0.38, "DD-PBE0": -0.72, "HISS": -0.83, "HSE06, relaxed": -0.39}, "(0/−1)": {"r²SCAN": -0.39, "HSE06": -0.54, "DD-PBE0": -0.89, "HISS": -1.03, "HSE06, relaxed": -0.54}, "(−1/−2)": {"r²SCAN": -0.06, "HSE06": -0.22, "DD-PBE0": -0.55, "HISS": -0.63, "HSE06, relaxed": -0.24}}, "correlation_energy_U,_the_second_electron's_level_less_the_first's_eV": {"r²SCAN": 0.32, "HSE06": 0.33, "DD-PBE0": 0.34, "HISS": 0.4, "HSE06, relaxed": 0.3}, "stablest_of_these_charges_at_the_conduction_edge,_before_any_hop": {"r²SCAN": "−2", "HSE06": "−2", "DD-PBE0": "−2", "HISS": "−2", "HSE06, relaxed": "−2"}, "those_methods_agree_on_it": true, "note_on_the_runs": "A run of rough relaxations has up to four, with the time of all and the steps of the longest.", "run_times": ["rough r²SCAN relaxations of a search, in our DFT code, 11 runs (180 to 182 atoms): 46 to 2,283 s each on 8 vCPUs (AMD EPYC, Intel Xeon).", "rough r²SCAN relaxations of a search, in our DFT code, 30 runs (180 to 182 atoms): 83 to 2,791 s each on 4 vCPUs (AMD EPYC, Intel Xeon).", "relaxations with a learned potential, and not DFT, 2 runs (182 atoms): 8 s each on one shared H100.", "r²SCAN relaxation and single point, in our DFT code (182 atoms): 1,026 s on 16 vCPUs (AMD EPYC).", "single points in HSE06, DD-PBE0, HISS, with the search for lower states, in our DFT code, 3 runs (182 atoms): 44 to 244 s each on one H100.", "HSE06 relaxation and single point, in our DFT code, 3 runs (182 atoms): 24 to 107 s each on one H100.", "r²SCAN force constants by finite differences, in our DFT code, 4 runs (180 to 182 atoms): 485 to 2,615 s each on 8 vCPUs (AMD EPYC, Intel Xeon).", "r²SCAN relaxation and single point, in our DFT code, 6 runs (180 to 182 atoms): 275 to 849 s each on 8 vCPUs (AMD EPYC, Intel Xeon).", "the molecule O₂ in each method, in our DFT code (2 atoms): 82 s on one H200.", "single points in HSE06, DD-PBE0, HISS, with the search for lower states, in our DFT code (180 atoms): 37 s on one H200.", "HSE06 relaxation and single point, in our DFT code (180 atoms): 24 s on one H200.", "single points in r²SCAN, HSE06, DD-PBE0, HISS, with the search for lower states, in our DFT code (180 atoms): 130 s on one H200.", "single points in HSE06, with the search for lower states, in our DFT code (180 atoms): 37 s on one H200."]}